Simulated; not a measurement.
{"formula": "Y3Ir2Ga7", "space_group": "Cmmm", "property": "orbital make-up of the electronic states", "method": {"name": "r²SCAN, with Löwdin's projections of the states", "program": "our DFT code", "known_error": "In our tests on 61 crystals, our DFT code and VASP agreed within 0.05 eV on a centre and 1 point on a share nine times in ten, but another choice of orbitals often changes a share by 10 to 60% of itself, and typically moves a centre by 0.1 eV, or by 0.3 for an early metal's d and 0.7 for a metal's p."}, "notes": ["Our DFT code projects the states on free atoms' orbitals, made orthogonal by Löwdin's method, and our own script averages over energy, so counts and shares are approximate.", "A shell's centre is the mean energy of the middle 80% of its filled states, over all its element's atoms, and its marks are the means around their 10% and 90% points. Its count includes its share of the bonds, so a formally empty shell has one too.", "Energies are from the Fermi level, and states are counted down to −12 eV, or −17 for Y 4d, Ga 4s and Ga 4p. A shell may have gaps between its marks, so its centre is a mean and needn't be a level. Weight in a distant band can pull a mark far out, and the centre too.", "Densities of states are of both spins, and are converged to about 5%, except beside narrow peaks and in dips. Those at the Fermi level are averaged over about 0.1 eV, so beside a steep edge they take in its tail.", "The rest of the states lies in shells that aren't named, such as most elements' outer s, or in no orbital, as between the atoms. Most metals' empty p shells aren't projected on, so their neighbours' counts and shares take in part of that weight.", "The d shell of Y is wide enough to take in part of the neighbours' states, so its weight in the filled states and at the Fermi level can be too high.", "These states are calculated without spin–orbit coupling, which would split Ir 5d."], "structure": {"cell": {"a": 4.184, "b": 26.348, "c": 4.206}, "sites": [["Y", "2a", 0, 0, 0], ["Y", "4j", 0, 0.3192, 0.5], ["Ir", "4i", 0, 0.1308, 0], ["Ga", "2c", 0.5, 0, 0.5], ["Ga", "4i", 0, 0.2237, 0], ["Ga", "4i", 0, 0.4178, 0], ["Ga", "4j", 0, 0.0824, 0.5]], "relaxed_in": "r²SCAN", "starting_structure": "a calculated one from the Alexandria database"}, "values": {"filled_shells": {"Y 4d": {"electrons_per_atom": 2.0, "centre_eV": -2.46, "lower_mark_eV": -6.8, "upper_mark_eV": -0.4}, "Ir 5d": {"electrons_per_atom": 8.1, "centre_eV": -2.9, "lower_mark_eV": -4.8, "upper_mark_eV": -1.2}, "Ga 4s": {"electrons_per_atom": 1.1, "centre_eV": -6.63, "lower_mark_eV": -9.2, "upper_mark_eV": -2.7}, "Ga 4p": {"electrons_per_atom": 2.1, "centre_eV": -3.1, "lower_mark_eV": -7.5, "upper_mark_eV": -0.6}}, "states_at_the_fermi_level_per_eV_per_atom": 0.43, "mean_states_per_eV_per_atom_in_ranges_from_the_fermi_level": {"−1.5 to 0 eV": 0.56, "−0.3 to 0 eV": 0.45, "0 to 0.3 eV": 0.38, "0 to 1.5 eV": 0.41}, "shares_at_the_fermi_level_percent": {"Ga 4p": 40, "Y 4d": 34, "Ir 5d": 18, "Ga 4s": 4, "the rest": 4}, "states_at_the_fermi_level_per_eV_per_atom_of_its_element": {"Y 4d": 0.59, "Ir 5d": 0.47, "Ga 4s": 0.027, "Ga 4p": 0.3}}, "ground_state": {"method": "r²SCAN", "program": "our DFT code", "energy_above_hull_meV_per_atom": 47, "magnetic_order": "none"}, "repeats": [{"of": "the analysis of the shells", "report": ["Our own script projected VASP's r²SCAN states of our DFT code's structure on free atoms' orbitals, made orthogonal by Löwdin's method, so counts and shares are approximate.", "Filled states per atom, of the shells that this analysis covers, with their centre, and in brackets their mean energies around the 10% and the 90% mark: Y 4d, 2.0 electrons at −2.46 eV (−6.81 to −0.36); Ir 5d, 8.1 electrons at −2.89 eV (−4.76 to −1.15); Ga 4s, 1.1 electrons at −6.59 eV (−9.17 to −2.65); Ga 4p, 2.1 electrons at −3.05 eV (−7.42 to −0.59).", "Energies are from the Fermi level, and states are counted down to −12 eV, or −17 for Y 4d, Ga 4s and Ga 4p. A shell may have gaps between its marks, and a little weight in a distant band can pull either one far out. The d shell of Y is wide enough to take in part of its neighbours' states, so its count can be too high."]}, {"of": "the analysis of the Fermi level", "report": ["Our own script projected VASP's r²SCAN states of our DFT code's structure on free atoms' orbitals, made orthogonal by Löwdin's method, so counts and shares are approximate.", "States at the Fermi level, per eV and per atom of each element: Y 4d 0.599, Ir 5d 0.482, Ga 4s 0.028 and Ga 4p 0.297. So the states there are 34% Y 4d, 18% Ir 5d, 4% Ga 4s, 40% Ga 4p and 4% in other orbitals. The d shell of Y is wide enough to take in part of its neighbours' states, so its share can be too high.", "All the states, of both spins, per eV and atom: 0.438 at the Fermi level. Below it they average 0.446 over 0.3 eV and 0.556 over 1.5 eV, and above it 0.383 and 0.413.", "Within 1.5 eV of the Fermi level, and averaged over about 0.1 eV, that density is highest (0.68) at −0.95 eV. It is lowest (0.34) at +0.30 eV."]}], "notes_on_the_results": {"notes": ["Within 1.5 eV of the Fermi level the density of states, per eV and atom and averaged over about 0.1 eV, is highest (0.68) at −0.95 eV. Within 1.5 eV of the Fermi level it is lowest (0.34) at +0.30 eV."]}, "run_times": {"this_property": ["Our DFT code, r²SCAN single point with density of states (12 atoms, 9×9×9 k-mesh, 16×16×16 k-mesh for the density of states): 81 s on 16 vCPUs (AMD EPYC)."]}}